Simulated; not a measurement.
{"material": "amorphous Al₀.₈Ta₀.₂O₁.₇ on 4H-SiC", "family": "amorphous insulators on GaN and silicon carbide", "design": {"channel": "4H-SiC", "host": "Al", "guest": "Ta", "share": 0.2, "nitrogen": 0}, "what": "one cell of amorphous Al₀.₈Ta₀.₂O₁.₇", "formula": "Al35Ta9O75", "method": "Quenched from the melt with the learned potential PET-MAD, which also gave the vibrations, and relaxed with its cell in r²SCAN (our DFT code). The gap with vibrations is from one snapshot, so its difference from the gap at rest is noisy. A gap is at Γ. It passes over one filled level for every 20 anions, and up to as many empty ones that are spread over fewer than ten atoms. The number of empty levels that are passed over is 0 in r²SCAN, 0 in HSE06, and in dielectric-dependent PBE0 0 at rest and 1 in the snapshot. So those four gaps may not all end on the same level. With no empty level passed over in each, and the same filled ones, the gaps would be 4.32, 5.46, 7.01 and 6.63 eV. Our DFT code is version 0.2.0, and VASP is version 6.6.1, in our patched build r10. PET-MAD gives forces in two ways, as the gradient of its energy and by a quicker direct prediction, which needn't agree with it. This cell was quenched with the gradient, and the glasses in the method's own check against measurements with the direct forces. The optical permittivity is from r²SCAN in VASP.", "check_against_measurements": {"summary": "Barriers for holes were compared with 18 photoemission values from three groups, mostly of simple oxides on GaN. A change of insulator within one group's values was 0.63 eV off, against 1.03 eV for predicting no change, but among the metal oxides alone it was hardly better than predicting no change. Barriers for electrons failed the same check (1.6 eV off, no better than no change), and oxynitrides, the interface's own dipole and the other properties are unchecked.", "properties": {"barrier for holes": {"bar": "missed, with an error in a change of 0.63 eV, where 0.5 was allowed and predicting no change gives 1.03", "least_change_taken_as_resolved": "0.65 eV"}}, "failed": {"barrier for electrons": "an error in a change of 1.63 eV, against a bar of 0.50 and 1.60 for predicting no change"}}, "known_limit": "Against 12 measured cases on GaN and SiC, ten of this method's conduction edges were within about 0.8 eV, as often high as low. MgO's was about 3 eV too low, and that of an oxide of Al and Ti 1.5 eV too high. So a change in the barrier for electrons between insulators was no better than predicting none.", "caveats": ["By our own rule, a cell is partly crystallised if its cations' strongest Bragg peak is over half a perfect crystal's. Glassy ones have 0.15 to 0.4 of it, and some lie between.", "The hybrid's gaps of these glasses can miss those of real films by about 2 eV either way. Silica's is 9.9 eV against a measured 8.9 (Afanas'ev and Stesmans, 2000), and MgO's barriers on GaN are 2.3 eV for holes and 0.1 for electrons, against a measured 1.2 and 2.8 (Supardan and colleagues, 2019)."], "quench_ps": 13.8, "partly_crystallised": false, "density_g_cm3": 4.267, "optical_permittivity_zz": 3.03, "gap_ev": {"r2scan": 4.317, "hse06": 5.457, "dielectric_dependent_pbe0": 7.013, "dielectric_dependent_pbe0_with_vibrations": 6.799}, "cations": {"Al": {"anions_around": 4.371, "median_bond_angstrom": 1.797}, "Ta": {"anions_around": 5.333, "median_bond_angstrom": 1.943}}, "largest_force_left_ev_angstrom": 0.036, "structure_from_learned_potential": {"lattice_angstrom": [[11.317, 0.0, 0.0], [0.0, 11.317, 0.0], [0.0, 0.0, 11.317]], "sites_fractional": [["O", 0.2712, 0.7421, 0.0148], ["O", 0.1347, 0.7429, 0.4078], ["O", 0.3385, 0.6442, 0.5146], ["O", 0.091, 0.572, 0.9465], ["Al", 0.8513, 0.3396, 0.417], ["O", 0.8431, 0.0351, 0.1385], ["Al", 0.0419, 0.9957, 0.3414], ["O", 0.5488, 0.057, 0.7083], ["Al", 0.7668, 0.3692, 0.8269], ["O", 0.3451, 0.5821, 0.8447], ["O", 0.5173, 0.473, 0.255], ["O", 0.7778, 0.733, 0.8284], ["Al", 0.6121, 0.3485, 0.2688], ["O", 0.6472, 0.2601, 0.8363], ["Al", 0.638, 0.7747, 0.1605], ["O", 0.976, 0.2372, 0.0811], ["Al", 0.2795, 0.3523, 0.0606], ["Al", 0.8855, 0.2115, 0.6445], ["Al", 0.9699, 0.9953, 0.7954], ["Al", 0.4108, 0.8379, 0.2138], ["Ta", 0.5874, 0.2414, 0.0044], ["O", 0.5033, 0.2463, 0.3509], ["Ta", 0.6655, 0.5419, 0.586], ["Al", 0.0999, 0.3424, 0.4827], ["O", 0.8832, 0.6282, 0.3226], ["Al", 0.616, 0.199, 0.6996], ["Ta", 0.8839, 0.8821, 0.0979], ["O", 0.4635, 0.9913, 0.1928], ["Al", 0.5938, 0.8923, 0.4253], ["O", 0.9819, 0.8716, 0.2559], ["O", 0.2608, 0.06, 0.0353], ["Al", 0.8738, 0.6295, 0.8992], ["O", 0.9302, 0.4876, 0.1167], ["O", 0.7079, 0.8474, 0.0313], ["O", 0.127, 0.0339, 0.4645], ["O", 0.1143, 0.6561, 0.1579], ["Al", 0.0356, 0.9603, 0.5796], ["Al", 0.9379, 0.571, 0.4623], ["O", 0.5636, 0.4056, 0.0006], ["O", 0.7322, 0.6852, 0.6147], ["O", 0.3669, 0.4151, 0.6571], ["O", 0.2497, 0.8753, 0.2184], ["Al", 0.0831, 0.5142, 0.0967], ["Al", 0.8752, 0.1352, 0.0225], ["O", 0.0855, 0.0807, 0.2184], ["O", 0.9288, 0.7124, 0.5269], ["O", 0.8837, 0.2882, 0.777], ["O", 0.3478, 0.6859, 0.2748], ["O", 0.1494, 0.3781, 0.1474], ["O", 0.5518, 0.8157, 0.298], ["O", 0.8911, 0.0162, 0.9242], ["Al", 0.2296, 0.8683, 0.7677], ["Ta", 0.2448, 0.1246, 0.8822], ["O", 0.691, 0.4386, 0.707], ["O", 0.1294, 0.7751, 0.8487], ["O", 0.5305, 0.0927, 0.9529], ["O", 0.1792, 0.6107, 0.6648], ["O", 0.7825, 0.4988, 0.925], ["O", 0.9385, 0.9444, 0.4532], ["O", 0.8079, 0.4827, 0.488], ["Ta", 0.4361, 0.1485, 0.2271], ["Al", 0.1711, 0.9803, 0.1297], ["O", 0.6992, 0.6279, 0.1261], ["O", 0.9715, 0.0841, 0.6641], ["Ta", 0.8752, 0.8011, 0.3818], ["O", 0.7073, 0.295, 0.3884], ["Al", 0.1019, 0.6294, 0.7986], ["O", 0.2109, 0.2688, 0.5637], ["O", 0.1249, 0.0228, 0.818], ["O", 0.9235, 0.3119, 0.2804], ["O", 0.5178, 0.2509, 0.5902], ["O", 0.3389, 0.969, 0.829], ["O", 0.058, 0.4857, 0.4628], ["O", 0.3023, 0.4415, 0.3755], ["O", 0.3474, 0.1039, 0.5492], ["O", 0.7384, 0.4202, 0.1951], ["Al", 0.6101, 0.2048, 0.4679], ["Al", 0.6522, 0.7738, 0.9047], ["Al", 0.0652, 0.2498, 0.2204], ["Al", 0.1053, 0.7401, 0.0087], ["O", 0.3999, 0.2539, 0.0957], ["O", 0.9387, 0.8755, 0.6995], ["Al", 0.2014, 0.727, 0.546], ["Al", 0.8172, 0.5586, 0.1999], ["O", 0.1589, 0.8634, 0.6217], ["Al", 0.3557, 0.2553, 0.6304], ["O", 0.7339, 0.1879, 0.5981], ["Al", 0.4902, 0.9967, 0.8395], ["O", 0.2137, 0.2765, 0.9412], ["O", 0.5675, 0.6398, 0.9344], ["O", 0.5538, 0.853, 0.8148], ["Al", 0.8656, 0.7377, 0.6852], ["Ta", 0.3554, 0.5728, 0.6758], ["O", 0.1316, 0.2523, 0.3614], ["Al", 0.8629, 0.3397, 0.1338], ["O", 0.5791, 0.0482, 0.45], ["O", 0.9509, 0.6208, 0.7611], ["Ta", 0.4125, 0.5477, 0.3627], ["O", 0.0628, 0.8924, 0.0553], ["O", 0.3427, 0.7705, 0.7101], ["O", 0.3048, 0.1212, 0.313], ["O", 0.5033, 0.8715, 0.5553], ["Al", 0.1954, 0.7311, 0.2685], ["O", 0.4864, 0.7588, 0.0974], ["O", 0.6094, 0.2163, 0.1688], ["O", 0.544, 0.5193, 0.4769], ["Al", 0.2286, 0.1513, 0.4485], ["O", 0.7843, 0.8105, 0.2262], ["Al", 0.6511, 0.5308, 0.0105], ["Al", 0.4764, 0.0288, 0.5711], ["O", 0.9291, 0.7267, 0.0107], ["O", 0.522, 0.6301, 0.6758], ["O", 0.3535, 0.1928, 0.7754], ["Ta", 0.3911, 0.6369, 0.9965], ["O", 0.7687, 0.255, 0.0177], ["O", 0.9503, 0.283, 0.5222], ["O", 0.3352, 0.4999, 0.0652], ["O", 0.7342, 0.8411, 0.4469], ["Al", 0.4933, 0.7842, 0.6845]]}, "structure_after_r2scan": {"lattice_angstrom": [[11.366, -0.002, -0.016], [-0.002, 11.111, -0.265], [-0.016, -0.265, 11.631]], "sites_fractional": [["O", 0.2722, 0.7431, 0.0139], ["O", 0.1315, 0.7387, 0.4036], ["O", 0.3344, 0.6408, 0.5166], ["O", 0.0861, 0.5714, 0.9424], ["Al", 0.8506, 0.3353, 0.4159], ["O", 0.8518, 0.0218, 0.1137], ["Al", 0.0483, 0.9891, 0.343], ["O", 0.5517, 0.0599, 0.7126], ["Al", 0.7731, 0.3814, 0.8044], ["O", 0.3443, 0.5791, 0.8417], ["O", 0.5181, 0.4718, 0.26], ["O", 0.7793, 0.7447, 0.8276], ["Al", 0.6114, 0.3448, 0.2755], ["O", 0.6693, 0.2624, 0.8341], ["Al", 0.633, 0.7689, 0.1635], ["O", 0.9838, 0.2316, 0.0932], ["Al", 0.268, 0.3565, 0.0729], ["Al", 0.8941, 0.2178, 0.6356], ["Al", 0.9717, 0.0112, 0.7804], ["Al", 0.4068, 0.8368, 0.2145], ["Ta", 0.6129, 0.2437, 0.0015], ["O", 0.5064, 0.2458, 0.3556], ["Ta", 0.664, 0.5449, 0.5824], ["Al", 0.1023, 0.3441, 0.4837], ["O", 0.8815, 0.6224, 0.3253], ["Al", 0.6261, 0.1998, 0.6989], ["Ta", 0.8841, 0.8617, 0.1108], ["O", 0.4578, 0.9877, 0.1829], ["Al", 0.589, 0.8867, 0.4302], ["O", 0.9783, 0.8641, 0.2601], ["O", 0.248, 0.0548, 0.0297], ["Al", 0.8707, 0.6354, 0.889], ["O", 0.9196, 0.4856, 0.1148], ["O", 0.7059, 0.8365, 0.0404], ["O", 0.1334, 0.0266, 0.4638], ["O", 0.1112, 0.6595, 0.1508], ["Al", 0.0426, 0.9586, 0.5751], ["Al", 0.9375, 0.569, 0.4607], ["O", 0.5673, 0.4042, 0.0004], ["O", 0.7333, 0.6895, 0.6179], ["O", 0.3728, 0.4155, 0.654], ["O", 0.2451, 0.8738, 0.2175], ["Al", 0.0698, 0.5164, 0.0903], ["Al", 0.8899, 0.1326, 0.0182], ["O", 0.0864, 0.076, 0.2257], ["O", 0.9273, 0.7143, 0.5261], ["O", 0.8981, 0.3162, 0.755], ["O", 0.3435, 0.6868, 0.2778], ["O", 0.1393, 0.3903, 0.1529], ["O", 0.5476, 0.8154, 0.2989], ["O", 0.8853, 0.0604, 0.8883], ["Al", 0.2278, 0.8682, 0.7662], ["Ta", 0.2428, 0.1256, 0.8839], ["O", 0.6826, 0.4361, 0.6949], ["O", 0.1324, 0.7737, 0.8493], ["O", 0.5292, 0.1069, 0.9496], ["O", 0.179, 0.6081, 0.6656], ["O", 0.7798, 0.5052, 0.9115], ["O", 0.9412, 0.9452, 0.4526], ["O", 0.8087, 0.4814, 0.4881], ["Ta", 0.4297, 0.1475, 0.2334], ["Al", 0.1694, 0.9784, 0.1294], ["O", 0.6929, 0.6172, 0.1265], ["O", 0.9848, 0.0923, 0.6531], ["Ta", 0.8716, 0.7994, 0.3867], ["O", 0.7098, 0.283, 0.3888], ["Al", 0.1008, 0.6254, 0.7963], ["O", 0.2111, 0.2722, 0.565], ["O", 0.1263, 0.021, 0.812], ["O", 0.9315, 0.3137, 0.2869], ["O", 0.5204, 0.2413, 0.5947], ["O", 0.3404, 0.9728, 0.8298], ["O", 0.0632, 0.492, 0.4725], ["O", 0.3026, 0.4414, 0.3676], ["O", 0.3449, 0.1013, 0.5592], ["O", 0.7428, 0.4109, 0.2143], ["Al", 0.6092, 0.203, 0.4691], ["Al", 0.6522, 0.7792, 0.905], ["Al", 0.0714, 0.25, 0.2284], ["Al", 0.1103, 0.7385, 0.0045], ["O", 0.3583, 0.2526, 0.1348], ["O", 0.9396, 0.8825, 0.6924], ["Al", 0.1918, 0.7139, 0.5397], ["Al", 0.8084, 0.5537, 0.2044], ["O", 0.1593, 0.8555, 0.6206], ["Al", 0.3527, 0.2539, 0.6375], ["O", 0.7411, 0.1877, 0.5985], ["Al", 0.4903, 0.0047, 0.8383], ["O", 0.209, 0.2783, 0.9498], ["O", 0.5675, 0.6428, 0.9284], ["O", 0.5561, 0.8587, 0.818], ["Al", 0.8667, 0.7436, 0.6843], ["Ta", 0.3553, 0.5762, 0.676], ["O", 0.1413, 0.2517, 0.3639], ["Al", 0.8689, 0.3349, 0.1467], ["O", 0.5765, 0.0448, 0.4544], ["O", 0.9499, 0.6249, 0.7571], ["Ta", 0.4105, 0.5505, 0.3614], ["O", 0.0581, 0.8872, 0.0593], ["O", 0.3471, 0.7711, 0.7171], ["O", 0.315, 0.1046, 0.3307], ["O", 0.504, 0.8713, 0.5603], ["Al", 0.1915, 0.7297, 0.2666], ["O", 0.4835, 0.7487, 0.1031], ["O", 0.5924, 0.224, 0.1617], ["O", 0.5481, 0.5274, 0.4709], ["Al", 0.2328, 0.148, 0.4543], ["O", 0.7795, 0.8031, 0.234], ["Al", 0.6509, 0.5349, 0.9982], ["Al", 0.4791, 0.0348, 0.5765], ["O", 0.9239, 0.7211, 0.0092], ["O", 0.5226, 0.632, 0.6728], ["O", 0.3456, 0.1997, 0.7793], ["Ta", 0.3902, 0.6347, 0.9924], ["O", 0.7796, 0.2497, 0.033], ["O", 0.9536, 0.2817, 0.5132], ["O", 0.3354, 0.5, 0.0609], ["O", 0.7306, 0.8382, 0.45], ["Al", 0.4952, 0.789, 0.6868]]}, "run_times": ["r²SCAN and HSE06 on the channel's crystal in our DFT code (8 atoms): 8 s on 16 vCPUs (Intel Xeon).", "melt and quench of the insulator on the channel with PET-MAD, 10 runs (288 atoms): 744 to 1,725 s each on 16 vCPUs (AMD EPYC, Intel Xeon).", "r²SCAN relaxation of the stack in our DFT code, 10 runs (384 atoms): 143 to 605 s each on 16 vCPUs (AMD EPYC, Intel Xeon).", "melt, quench and vibrations of the glass with PET-MAD, on its energy's gradient, 6 runs (119 atoms): 4,141 to 4,448 s each on 4 vCPUs (AMD EPYC).", "r²SCAN relaxation of the glass in our DFT code, 6 runs (119 atoms): 109 to 292 s each on 16 vCPUs (AMD EPYC).", "levels of the glass in our DFT code, once with HSE06 and twice with dielectric-dependent PBE0, 6 runs (119 atoms): 168 to 453 s each on 16 vCPUs (AMD EPYC, Intel Xeon)."]}